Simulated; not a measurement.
{"formula": "InSb3S6", "space_group": "P2_1/m", "property": "vacancy", "of": {"defect": "S vacancy", "charge": 0}, "method": {"name": "r²SCAN+rVV10 supercell, relaxed in a fixed cell", "program": "dft", "known_error": "In 25 pure metals the vacancy's energy was 0.3 eV from the measured one on average and up to 1.1 eV off, and five vacancies other than O's in compounds with a gap were 0.2 to 1.1 eV too low; no alloy or metallic compound was checked, and of magnetic compounds only two oxides, whose O vacancies were 0.3 and 0.9 eV too high."}, "notes": ["Only the neutral defect was calculated, though in a crystal with a gap a charged one may cost less.", "An element's sites are numbered in the order in which the structure lists them.", "The values leave out spin–orbit coupling.", "The remaining notes are on the crystal's structure and ground state.", "The gap in r²SCAN+rVV10 is typically 20 to 30% too narrow, by our tests."], "values": {"formation_energy_with_its_atom_put_in_its_element_eV": null, "element_as": null, "change_of_net_moment_muB": null}, "structure": {"cell": {"a": 12.281, "b": 3.746, "c": 12.401, "beta": 104.09}, "sites": [["In", "2e", 0.055, 0.25, 0.2737], ["Sb", "2e", 0.2428, 0.25, 0.5917], ["Sb", "2e", 0.5589, 0.25, 0.1437], ["Sb", "2e", 0.8386, 0.25, 0.9449], ["S", "2e", 0.0228, 0.25, 0.8869], ["S", "2e", 0.2344, 0.25, 0.1989], ["S", "2e", 0.2786, 0.25, 0.8033], ["S", "2e", 0.5981, 0.25, 0.9575], ["S", "2e", 0.6254, 0.25, 0.4225], ["S", "2e", 0.9477, 0.25, 0.5994]], "relaxed_in": "r²SCAN+rVV10", "starting_structure": "a calculated one from the Alexandria database"}, "ground_state": {"method": "r²SCAN+rVV10", "program": "dft", "energy_above_hull_meV_per_atom": 104, "magnetic_order": "none"}, "notes_on_the_results": {"notes": ["Its energy isn't settled. Of the 40 atoms over 5.1 Å away, it moves 17 by more than the 0.5 Å that is allowed. The largest such move is S's 2.30 Å, so the supercell may be too small for it, or the crystal unstable. The crystal itself has a lower form, into which the defect lets it relax. With the atom put back, the supercell of 60 atoms relaxes to 26 meV per atom under the crystal, or 1.59 eV in all. There S has moved furthest, by 1.57 Å, and to within 0.1 Å the space group is P2_1/m. In a supercell of 60 atoms that repeats every 11.2 Å, the calculation gave 1.89 eV for the vacancy on S2, against orthorhombic S₈ (space group Fddd). The vacancy is set against the supercell relaxed without it, which lies 1.59 eV under the undistorted crystal. A lone vacancy's energy in this crystal may be very different, so nothing here counts as a value. A learned potential (PET-OMat) gave DFT its first guess."]}, "run_times": {"this_property": ["The learned potential PET-OMat, relaxations of a supercell with a vacancy (59 atoms, 6 defect positions): 2.1 min on 16 vCPUs (AMD EPYC).", "r²SCAN+rVV10 relaxation in a fixed cell, 19 runs (4 k-points): from 35 s (59 atoms, 8 steps) to 2.8 min (59 atoms, spin-polarised, 16 steps) on 16 vCPUs (Intel Xeon), summing to 24 min.", "r²SCAN+rVV10 single point, 41 runs: from 8 s (20 atoms, 36 k-points) to 55 s (59 atoms, 4 k-points, spin-polarised) on 16 vCPUs (Intel Xeon), summing to 20 min.", "r²SCAN+rVV10 single point (20 atoms, 12 k-points): 8 s on 4 vCPUs (Intel Xeon).", "Together these used 12 vCPU-hours.", "Its runs, timed or not, include those on the perfect crystal, but not any shared ones behind its element's energy."]}}